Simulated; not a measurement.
{"formula": "C4H8ClLiO2", "space_group": "P2_12_12_1", "property": "Pockels effect", "method": {"name": "r²SCAN perturbation theory for χ⁽²⁾, the Raman tensors and the Born charges, and r²SCAN+rVV10 finite displacements for the vibrations at Γ, in a clamped cell at 0 K and at low optical frequency", "program": "The DFT code, with our own scripts for combining those by Veithen, Gonze and Ghosez's formula", "known_error": "In our tests on ten bulk crystals with gaps over 1.5 eV in r²SCAN, a main entry was typically 16% from the measured one and 0.6 to 1.3 times it, but three or four times off against films of AlN and GaN, and other entries were rougher."}, "notes": ["r is in Voigt's notation, with x, y and z along a, b and c. Symmetry gives the entries that aren't listed, and all change sign in the inverted crystal.", "Each largest value is over all polarisations of the light and directions of the field. The field's sense, which isn't given, is the one that makes r positive, and its parts' signs follow that.", "A field E changes the refractive index n by −n³rE/2.", "The groups that contain hydrogen are held in one orientation here. In a real crystal such groups often turn or are disordered, which can average their share of the effect away.", "A direction in square brackets is a lattice vector's.", "The remaining notes are on the crystal's structure and ground state.", "The gap in r²SCAN+rVV10 is typically 20 to 30% too narrow, by our tests."], "structure": {"cell": {"a": 7.114, "b": 7.437, "c": 11.359}, "sites": [["Li", "4a", 0.1393, 0.1226, 0.0366], ["H", "4a", -0.0037, 0.0333, 0.4706], ["H", "4a", 0.0391, 0.3333, 0.6042], ["H", "4a", 0.033, 0.8536, 0.6781], ["H", "4a", 0.0441, 0.2429, 0.4002], ["H", "4a", 0.0775, 0.5253, 0.2468], ["H", "4a", 0.0791, 0.0583, 0.7555], ["H", "4a", 0.0978, 0.8663, 0.2964], ["H", "4a", 0.1465, 0.6819, 0.8555], ["C", "4a", 0.0647, 0.0097, 0.2878], ["C", "4a", 0.0844, 0.1008, 0.4059], ["C", "4a", 0.1043, 0.8233, 0.8623], ["C", "4a", 0.1209, 0.9172, 0.7451], ["O", "4a", 0.1894, 0.0897, 0.2033], ["O", "4a", 0.2245, 0.9092, 0.9466], ["Cl", "4a", 0.1827, 0.6298, 0.4813]], "relaxed_in": "r²SCAN+rVV10", "starting_structure": "a measured one from the Crystallography Open Database"}, "values": {"largest_r_pm_per_V": 0.31, "largest_n3r_pm_per_V": 1.14, "largest_n3r_over_the_permittivity_along_the_field_pm_per_V": 0.3, "of_the_largest_r": {"light_polarised": "along [110]", "field": "along c", "electrons_part_pm_per_V": -0.02, "ions_part_pm_per_V": 0.33, "clamped_permittivity_along_the_field": 3.82, "vibrations_that_give_most": [{"frequency_cm-1": 114, "part_pm_per_V": 0.36, "kinetic_energy": "62% on C and 25% on H"}, {"frequency_cm-1": 129, "part_pm_per_V": -0.2, "kinetic_energy": "37% on Cl, 35% on C and 17% on O"}]}, "r_pm_per_V": {"r63": 0.31, "r52": -0.09, "r41": -0.01}, "electrons_parts_pm_per_V": {"r63": -0.02, "r52": -0.02, "r41": -0.02}, "ions_parts_pm_per_V": {"r63": 0.33, "r52": -0.07, "r41": 0.01}, "refractive_indices_for_light_polarised": {"along a": 1.563, "along b": 1.536, "along c": 1.536}}, "ground_state": {"method": "r²SCAN+rVV10", "program": "dft", "energy_above_hull_meV_per_atom": 194, "magnetic_order": "none"}, "notes_on_the_results": {"notes": ["The electrons' response keeps r²SCAN's own gap, which is about 6.1 eV on its k-mesh, though a mesh can miss the band edges. The cell is clamped, as above its acoustic resonances, so the part that a piezoelectric strain adds is left out.", "An assumed error of 0.06 eV/Å² in the force constants could change the largest r by about 0.27 pm/V.", "The product n³r is largest for about the same light and field as r.", "The ratio of n³r to the clamped permittivity along the field is largest for about the same light and field as r."]}, "run_times": {"this_property": ["r²SCAN DFPT Raman tensors and χ⁽²⁾ with their ground state (64 atoms, 18 k-points, further k-points of its own for the field's response): 2.1 min on 16 vCPUs (Intel Xeon).", "r²SCAN+rVV10 finite-difference Γ-point phonons with their ground state (64 atoms, 18 k-points): 14 min on 16 vCPUs (Intel Xeon).", "r²SCAN DFPT permittivity and Born charges with their ground state (64 atoms, 18 k-points, further k-points of its own for the field's response): 13 s on 16 vCPUs (AMD EPYC).", "Together these used 4.4 vCPU-hours."]}}